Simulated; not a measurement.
{"series": "Displacing an atom A, bonded to 4 A, in crystals A of the diamond structure, with the kick's direction fixed (about 3° off [1 0 0], 52° from pointing at a bonded neighbour)", "what_changes": "the crystal", "about": "These values are gathered from the members' own records, and the series may have further members that aren't given here. A pair of members is compared in the methods that have both. The methods disagree on it if two put it in opposite orders, each by more than any stated margin, and it's otherwise too close to tell if one is within that margin. Signs are counted likewise. A percentage is null where the mean size is within the margin. Agreement between methods doesn't show that they're right.", "quantities": [{"quantity": "the threshold displacement energy for any lasting damage, in eV", "methods_and_checks": [{"for": ["C in C", "Ge in Ge"], "about": "Molecular dynamics in r²SCAN, in VASP, from rest, in cells of about 140 to 200 atoms. The damage may be among any of the crystal's elements, and not only the struck one. In tetrahedral semiconductors this method passed its check against measurements. It sets r²SCAN's least threshold for a vacancy and an interstitial, over 10 to 16 directions, against one study's least threshold for each atom, as measured by irradiation with electrons: Si in Si, 10.4 against 12.9 eV (−19%, Loferski and Rappaport, Phys. Rev. 111, 432 (1958)); Ge in Ge, 9.52 against 14.5 eV (−34%, Loferski and Rappaport, Phys. Rev. 111, 432 (1958)); C in diamond, 31.1 against 35 eV (−11%, Phys. Rev. B 14, 3690 (1976)); C in SiC (3C), 18 against 21 eV (−14%, Limoge, C. R. Physique 9, 370 (2008)); As in GaAs, 10.4 against 10 eV (+4%, Barry et al., IEEE Trans. Nucl. Sci. 37, 1726 (1990)); P in InP, 10.4 against 8 eV (+30%, Massarani and Bourgoin, Phys. Rev. B 34, 2470 (1986)); Ga in GaN, 23.7 against 19 eV (+25%, IEEE Trans. Nucl. Sci. (2002)). The median error is 19%, against a pass mark of 25%. Of the 13 pairs whose measured values differ by a factor of 1.5 or more, 11 are in the right order, against a mark of 80%, and the error in their log ratios is 32% of those ratios' size, against a mark of 50%. Our rule for an empty site was changed after InP's first results had been seen. That is 7 of the 14 atoms that were planned, and the rest were left out for their cost and their little use in chips. Indium in InP wasn't among them, as its two measurements disagree (3 to 4 eV, and 6.7), but our 10.4 eV is at least 55% over both, and with 6.7 the pairs' order would just miss its mark. Our damage may be among any element and has to last only a picosecond or less, whereas a measurement is put down to one element, and sees only defects that last far longer."}, {"for": ["Si in Si"], "about": "Molecular dynamics in r²SCAN, in VASP, from rest, in cells of about 140 to 200 atoms. The damage may be among any of the crystal's elements, and not only the struck one. In this crystal it's read from the last, warm frame, with no relaxation, so the thresholds may be too low. In tetrahedral semiconductors this method passed its check against measurements. It sets r²SCAN's least threshold for a vacancy and an interstitial, over 10 to 16 directions, against one study's least threshold for each atom, as measured by irradiation with electrons: Si in Si, 10.4 against 12.9 eV (−19%, Loferski and Rappaport, Phys. Rev. 111, 432 (1958)); Ge in Ge, 9.52 against 14.5 eV (−34%, Loferski and Rappaport, Phys. Rev. 111, 432 (1958)); C in diamond, 31.1 against 35 eV (−11%, Phys. Rev. B 14, 3690 (1976)); C in SiC (3C), 18 against 21 eV (−14%, Limoge, C. R. Physique 9, 370 (2008)); As in GaAs, 10.4 against 10 eV (+4%, Barry et al., IEEE Trans. Nucl. Sci. 37, 1726 (1990)); P in InP, 10.4 against 8 eV (+30%, Massarani and Bourgoin, Phys. Rev. B 34, 2470 (1986)); Ga in GaN, 23.7 against 19 eV (+25%, IEEE Trans. Nucl. Sci. (2002)). The median error is 19%, against a pass mark of 25%. Of the 13 pairs whose measured values differ by a factor of 1.5 or more, 11 are in the right order, against a mark of 80%, and the error in their log ratios is 32% of those ratios' size, against a mark of 50%. Our rule for an empty site was changed after InP's first results had been seen. That is 7 of the 14 atoms that were planned, and the rest were left out for their cost and their little use in chips. Indium in InP wasn't among them, as its two measurements disagree (3 to 4 eV, and 6.7), but our 10.4 eV is at least 55% over both, and with 6.7 the pairs' order would just miss its mark. Our damage may be among any element and has to last only a picosecond or less, whereas a measurement is put down to one element, and sees only defects that last far longer."}], "members": [{"member": "C in C", "r²SCAN": 31.1, "PBEsol": 31.1}, {"member": "Ge in Ge", "r²SCAN": 16.4}, {"member": "Si in Si", "r²SCAN": 15.0}]}, {"quantity": "the threshold displacement energy for a vacancy and an interstitial, in eV", "methods_and_checks": [{"for": ["C in C", "Ge in Ge"], "about": "Molecular dynamics in r²SCAN, in VASP, from rest, in cells of about 140 to 200 atoms. The damage may be among any of the crystal's elements, and not only the struck one. In tetrahedral semiconductors this method passed its check against measurements. It sets r²SCAN's least threshold for a vacancy and an interstitial, over 10 to 16 directions, against one study's least threshold for each atom, as measured by irradiation with electrons: Si in Si, 10.4 against 12.9 eV (−19%, Loferski and Rappaport, Phys. Rev. 111, 432 (1958)); Ge in Ge, 9.52 against 14.5 eV (−34%, Loferski and Rappaport, Phys. Rev. 111, 432 (1958)); C in diamond, 31.1 against 35 eV (−11%, Phys. Rev. B 14, 3690 (1976)); C in SiC (3C), 18 against 21 eV (−14%, Limoge, C. R. Physique 9, 370 (2008)); As in GaAs, 10.4 against 10 eV (+4%, Barry et al., IEEE Trans. Nucl. Sci. 37, 1726 (1990)); P in InP, 10.4 against 8 eV (+30%, Massarani and Bourgoin, Phys. Rev. B 34, 2470 (1986)); Ga in GaN, 23.7 against 19 eV (+25%, IEEE Trans. Nucl. Sci. (2002)). The median error is 19%, against a pass mark of 25%. Of the 13 pairs whose measured values differ by a factor of 1.5 or more, 11 are in the right order, against a mark of 80%, and the error in their log ratios is 32% of those ratios' size, against a mark of 50%. Our rule for an empty site was changed after InP's first results had been seen. That is 7 of the 14 atoms that were planned, and the rest were left out for their cost and their little use in chips. Indium in InP wasn't among them, as its two measurements disagree (3 to 4 eV, and 6.7), but our 10.4 eV is at least 55% over both, and with 6.7 the pairs' order would just miss its mark. Our damage may be among any element and has to last only a picosecond or less, whereas a measurement is put down to one element, and sees only defects that last far longer."}, {"for": ["Si in Si"], "about": "Molecular dynamics in r²SCAN, in VASP, from rest, in cells of about 140 to 200 atoms. The damage may be among any of the crystal's elements, and not only the struck one. In this crystal it's read from the last, warm frame, with no relaxation, so the thresholds may be too low. In tetrahedral semiconductors this method passed its check against measurements. It sets r²SCAN's least threshold for a vacancy and an interstitial, over 10 to 16 directions, against one study's least threshold for each atom, as measured by irradiation with electrons: Si in Si, 10.4 against 12.9 eV (−19%, Loferski and Rappaport, Phys. Rev. 111, 432 (1958)); Ge in Ge, 9.52 against 14.5 eV (−34%, Loferski and Rappaport, Phys. Rev. 111, 432 (1958)); C in diamond, 31.1 against 35 eV (−11%, Phys. Rev. B 14, 3690 (1976)); C in SiC (3C), 18 against 21 eV (−14%, Limoge, C. R. Physique 9, 370 (2008)); As in GaAs, 10.4 against 10 eV (+4%, Barry et al., IEEE Trans. Nucl. Sci. 37, 1726 (1990)); P in InP, 10.4 against 8 eV (+30%, Massarani and Bourgoin, Phys. Rev. B 34, 2470 (1986)); Ga in GaN, 23.7 against 19 eV (+25%, IEEE Trans. Nucl. Sci. (2002)). The median error is 19%, against a pass mark of 25%. Of the 13 pairs whose measured values differ by a factor of 1.5 or more, 11 are in the right order, against a mark of 80%, and the error in their log ratios is 32% of those ratios' size, against a mark of 50%. Our rule for an empty site was changed after InP's first results had been seen. That is 7 of the 14 atoms that were planned, and the rest were left out for their cost and their little use in chips. Indium in InP wasn't among them, as its two measurements disagree (3 to 4 eV, and 6.7), but our 10.4 eV is at least 55% over both, and with 6.7 the pairs' order would just miss its mark. Our damage may be among any element and has to last only a picosecond or less, whereas a measurement is put down to one element, and sees only defects that last far longer."}], "members": [{"member": "C in C", "r²SCAN": 31.1}, {"member": "Ge in Ge", "r²SCAN": 16.4}, {"member": "Si in Si", "r²SCAN": 16.4}]}, {"quantity": "the energy stored in the relaxed damage that the weakest damaging kick leaves, in eV", "methods_and_checks": ["Single points in VASP, without spin, on the damage that r²SCAN's molecular dynamics left, relaxed in r²SCAN. The members' damage may be of different kinds. These energies haven't been checked against measurements."], "members": [{"member": "C in C", "r²SCAN": 18.74, "PBEsol": 17.92, "RPBE": 18.24, "HSE06": 19.45}, {"member": "Ge in Ge", "r²SCAN": 6.23, "PBEsol": 4.66, "RPBE": 4.67, "HSE06": 6.43}], "agreement": {"margin": 0.2, "all methods": {"on_each_member's_sign": {"agree": 2, "disagree": 0}, "on_each_pair's_order": {"agree": 1, "disagree": 0}}, "PBEsol against r²SCAN": {"on_each_member's_sign": {"agree": 2, "disagree": 0}, "on_each_pair's_order": {"agree": 1, "disagree": 0}, "mean_difference": -1.19, "mean_absolute_difference_as_percent_of_the_mean_size": 9.6, "mean_absolute_difference_in_changes_between_members_as_percent_of_their_mean_size": 6.0}, "RPBE against r²SCAN": {"on_each_member's_sign": {"agree": 2, "disagree": 0}, "on_each_pair's_order": {"agree": 1, "disagree": 0}, "mean_difference": -1.03, "mean_absolute_difference_as_percent_of_the_mean_size": 8.2, "mean_absolute_difference_in_changes_between_members_as_percent_of_their_mean_size": 8.5}, "HSE06 against r²SCAN": {"on_each_member's_sign": {"agree": 2, "disagree": 0}, "on_each_pair's_order": {"agree": 1, "disagree": 0}, "mean_difference": 0.455, "mean_absolute_difference_as_percent_of_the_mean_size": 3.6, "mean_absolute_difference_in_changes_between_members_as_percent_of_their_mean_size": 4.1}}}]}